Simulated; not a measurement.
{"formula": "CoSi", "space_group": "P2_13", "property": "the elastic constants, and the bulk, shear and Young's moduli, in a hybrid", "method": {"name": "small strains in a hybrid, starting from the crystal as relaxed in r²SCANh", "program": "dft", "run_in": "r²SCANh", "as_run": ["The DFT code strained the relaxed crystal in r²SCANh. Its stresses are corrected for a coarse k-mesh by runs of r²SCAN. r²SCAN has next to no gap there, so that correction is rough. With unscreened exchange a metal's shear constants may be further off."], "in_general": "The crystal is strained slightly along each independent direction, in the hybrid that relaxed it and its own magnetic order. Each cell's atoms are relaxed on a coarse k-mesh, and r²SCAN's change of stress on a fine one corrects for that, except in a magnetic or correlated insulator, or where a strain nearly closes r²SCAN's gap. The moduli are Hill's means at 0 K. The DFT code relaxes the crystal and each strained cell's atoms, and gives the stresses. Our own scripts combine them and fit the constants.", "caveats": ["Those differ slightly, which adds to the error of any difference between the runs, and can by itself fail a check."]}, "caution": "Some of these results are doubtful; see the notes after them.", "values": {"bulk_modulus_in_GPa": 260, "shear_modulus_in_GPa": 141, "Young's_modulus_in_GPa": 358}, "structure": {"cell": {"a": 4.36}, "sites": [["Co", "4a", 0.1045, 0.1045, 0.1045], ["Si", "4a", 0.4066, 0.4066, 0.4066]], "relaxed_in": "r²SCANh", "starting_structure": "a measured one from the Crystallography Open Database"}, "notes_on_the_results": {"notes": ["The DFT code strained the relaxed crystal in r²SCANh. Its stresses are corrected for a coarse k-mesh by runs of r²SCAN. r²SCAN has next to no gap there, so that correction is rough. With unscreened exchange a metal's shear constants may be further off.", "Elastic constants in GPa (atoms relaxed under strains of about 2%): C₁₁ = 443, C₁₂ = 169, C₄₄ = 143.", "A polycrystal, by Hill's mean: bulk modulus 260 GPa, shear modulus 141 GPa, Young's modulus 358 GPa, Poisson's ratio 0.27.", "With 250 k-points on the coarse mesh in place of 128, the bulk and shear moduli are 260 and 141 GPa, and single strains' stiffnesses move by up to 1%.", "Held at the hybrid's lattice and not its own, and with its atoms relaxed, r²SCAN gives a bulk modulus of 265 GPa and a shear modulus of 140 GPa."], "on_the_method": {"caveats": ["With 250 k-points on the coarse mesh in place of 128, the bulk and shear moduli are 260 and 141 GPa, and single strains' stiffnesses move by up to 1%."]}}, "run_times": {"this_calculation": ["r²SCAN relaxation in a fixed cell for the elastic constants, 3 runs (8 atoms, 16×16×16 k-mesh): from 55 s (3 steps) to 5.8 min (5 steps) on 16 vCPUs, summing to 8.6 min.", "r²SCANh relaxation in a fixed cell for the elastic constants, 2 runs (8 atoms, 128 k-points): 81 s (3 steps) and 1.7 min (4 steps) on 16 vCPUs (AMD EPYC).", "r²SCAN single point for the elastic constants, 4 runs (8 atoms): from 5 s (128 k-points) to 8 s (250 k-points) on 4 vCPUs (AMD EPYC), summing to 26 s.", "r²SCAN single point for the elastic constants, 2 runs (8 atoms, 16×16×16 k-mesh): 36 to 56 s each on 16 vCPUs.", "r²SCANh single point for the elastic constants, 2 runs (8 atoms, 250 k-points): 92 s to 2.1 min each on 16 vCPUs (Intel Xeon).", "Together these used 4.5 vCPU-hours."]}}